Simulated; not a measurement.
{"material": "amorphous SiO₂/largely crystalline HfO₂ with an oxide layer of 75% P and 25% Nb", "family": "dipole layers between amorphous silica and largely crystalline hafnia", "design": {"dopant": "Nb", "codopant": "P", "share": 75}, "added_cations_1e14_per_cm2": {"Nb": 1.81, "P": 5.44}, "method": "Learned potentials made this structure. NEP89 quenched the two films, and PET-MAD relaxed them, and then, with every mass set to 25 u, melted the middle of the stack at 5000 K, held it at 3200 K for 4.5 ps, cooled it to 1400 K in 9 ps and then to 100 K, and relaxed it. r²SCAN at 500 eV (PAW, Γ point, dipole correction) then relaxed it for up to 12 steps, towards 0.12 eV/Å. Atoms tagged 0 stayed where the potentials put them, and those tagged 2 moved as one body. The undoped stacks' and crystalline oxides' values were calculated beforehand in the DFT code, with the same PAW files. A threshold shift is the vacuum step of a blank, which is the same stack with a layer of HfO₂, less this stack's. Each film's order is measured by the strongest Bragg peak of its outermost 12 cations, which is 1 in a perfect crystal. With only that many atoms, even a glass has a sizeable peak by chance. They are mostly atoms that are held during the melt, so either film can be less ordered nearer the layer. A cell counts only if a chain of bonds to oxygen joins the silica to the hafnia. By our own rule, a bond is within 1.25 times the sum of two covalent radii, or 3.1 Å for Ag, Cd, Hg, Tl, Pb, Bi and Po. This test wasn't applied to the blank's cells, or to those of the check against measurements. In trials with P alone, no chain of bonds joined the silica to the hafnia in 3 of 16 cells. The shift of such a cell is that of two separate faces with the oxide between them, and not of a bonded gate stack.", "check_against_measurements": "This method missed its check: for six elements, differences between mean shifts were 0.32 V off, where 0.25 was allowed and predicting no change gives 0.44. That supports a large change's direction, and not its size. The other quantities are unchecked. No measured shift was compared for Nb. No measured shift was compared for P.", "limits": "There is no silicon channel, gate metal or fixed charge, and the layer was put at the interface by hand. The potentials have no explicit long-range electrostatics. PET-MAD's energies favour large dipoles more than r²SCAN's do, so it probably exaggerates differences between layers. The slab's free faces can set its gap. The melt's height is fixed by an assumed volume for each oxide, which the added thickness mostly repeats.", "zero_of_the_shifts": "The blank only adds HfO₂ to HfO₂, which should shift nothing, yet its vacuum step lies 0.26 ± 0.05 V from that of the stack with no layer, for an unknown cause. So the zero of these shifts is unsure by about that much, and those from the blank were mostly more negative than the measured ones.", "threshold_shift_of_all_cells_V": {"mean": -0.595, "standard_error": 0.086, "cells": 114, "mean_from_the_stack_with_no_layer": -0.318}, "r2SCAN": {"vacuum_step_hafnia_less_silica_eV": -1.327, "slab_gap_eV": 3.457, "highest_filled_state_shares": {"O": 0.93, "Si": 0.0, "Hf": 0.06, "P": 0.0, "Nb": 0.0}, "lowest_empty_state_shares": {"O": 0.31, "Si": 0.0, "Hf": 0.06, "P": 0.01, "Nb": 0.62}, "threshold_shift_V": -0.088, "largest_force_left_eV_per_angstrom": 0.114, "dopants": {"Nb": {"effective_coordination_number": 4.09, "oxygen_bond_angstrom": 1.879, "share_of_its_oxygens_on_Si": 0.0, "share_of_its_oxygens_on_Hf": 0.62}, "P": {"effective_coordination_number": 3.86, "oxygen_bond_angstrom": 1.537, "share_of_its_oxygens_on_Si": 0.1, "share_of_its_oxygens_on_Hf": 0.62}}, "strongest_Bragg_peak_of_the_outermost": {"Hf": 1.0, "Si": 0.65}, "fewest_bonds_to_cut_to_part_the_films": 2, "Si_O_Si_bridges": 47, "oxygens_on_one_Si": 2, "O_O_bonds": 0}, "structure_from_the_learned_potentials": {"cell_angstrom": [10.5, 10.5, 30.0], "elements": "O O O O O Si Si O Si Si Si O Si Si O O O Si O Si Si O O Si Si Si O O O O O Si O O O O O O O O Si O O O Si O O O O O O O O Si O O O Si Si O Si Si Si O Si O Si O O O O O Hf O O O Hf O Hf O O O O O O O Hf O O O Hf Hf O O O O Hf O O O O O O Hf Hf O Hf O Hf O O Hf O O Hf Hf O O Hf O Hf O Hf O Hf O Hf O O Hf O Hf O O Hf O O O O O O O Hf Hf O O O P O O Nb O O P O O O O Nb P O O O P O P O O O P O O", "tags": "1010110000001111001011010011000100110011101000010101110010110100101101102112222212121122122122212121111111122221112221122112111222121212212112111111111111111111111111111111", "positions_angstrom": [[10.103, 7.416, 10.677], [6.463, 9.793, 5.154], [8.453, 5.992, 12.117], [7.145, 3.904, 5.535], [5.869, 5.34, 12.342], [9.41, 0.757, 8.959], [5.062, 9.721, 5.992], [4.737, 3.018, 6.078], [2.286, 0.317, 6.072], [1.471, 7.931, 7.341], [6.609, 5.971, 8.427], [3.157, 4.156, 7.808], [2.279, 5.484, 11.707], [9.823, 5.912, 11.248], [1.335, 8.166, 8.933], [3.33, 4.424, 12.398], [5.326, 6.929, 8.053], [5.747, 4.28, 6.27], [2.843, 6.912, 12.16], [3.699, 2.698, 7.268], [0.49, 8.698, 10.199], [4.906, 3.676, 10.466], [3.79, 0.089, 5.436], [4.907, 4.094, 12.042], [8.681, 3.822, 6.103], [6.807, 9.943, 8.421], [10.094, 10.002, 9.77], [4.256, 9.039, 11.585], [4.597, 8.189, 5.882], [6.177, 4.528, 7.821], [0.676, 4.201, 8.447], [4.03, 2.383, 9.995], [8.748, 3.639, 7.723], [8.982, 10.395, 5.215], [0.676, 5.382, 12.041], [6.818, 6.024, 10.014], [1.889, 9.407, 6.784], [8.011, 6.479, 7.707], [9.767, 2.195, 9.642], [7.768, 0.645, 8.973], [2.144, 4.188, 9.067], [4.516, 2.015, 8.487], [5.531, 2.757, 12.776], [9.978, 0.842, 7.431], [9.97, 1.032, 5.815], [5.452, 10.163, 7.531], [8.366, 7.775, 5.392], [2.456, 2.811, 9.904], [2.732, 6.909, 7.089], [1.572, 9.096, 11.373], [0.962, 0.732, 5.208], [4.838, 0.562, 13.859], [4.167, 1.265, 11.171], [2.846, 8.507, 12.174], [9.45, 2.54, 5.456], [2.49, 1.681, 6.945], [6.547, 7.845, 11.94], [7.912, 9.303, 5.733], [5.865, 9.142, 11.272], [6.283, 9.127, 9.713], [9.066, 6.73, 6.447], [6.948, 6.308, 11.607], [4.341, 6.862, 6.743], [4.889, 5.607, 5.838], [5.256, 1.2, 12.393], [9.337, 5.275, 5.765], [9.739, 3.693, 9.001], [6.338, 0.098, 11.875], [0.046, 7.358, 6.777], [2.394, 5.417, 10.08], [9.413, 4.803, 10.123], [7.828, 9.237, 7.367], [9.562, 9.435, 23.306], [10.225, 4.399, 18.952], [1.281, 0.563, 19.555], [0.174, 0.685, 23.026], [6.893, 7.685, 24.397], [5.742, 2.435, 24.836], [4.302, 2.433, 23.316], [2.934, 9.427, 24.779], [9.24, 0.574, 19.304], [0.489, 5.936, 24.842], [9.446, 2.502, 21.11], [5.742, 5.938, 24.836], [6.611, 4.806, 19.445], [3.7, 0.376, 18.799], [6.894, 4.186, 24.402], [2.932, 5.93, 24.79], [1.229, 8.399, 20.44], [0.175, 4.184, 23.029], [9.559, 2.436, 23.309], [2.942, 7.557, 20.712], [2.896, 0.684, 22.831], [5.422, 4.183, 23.02], [2.933, 2.426, 24.795], [6.43, 7.465, 19.464], [9.56, 5.936, 23.305], [3.913, 9.471, 21.082], [0.49, 2.433, 24.846], [8.899, 8.039, 18.905], [6.87, 2.477, 21.125], [6.219, 9.005, 17.489], [6.415, 0.73, 18.997], [2.115, 0.706, 17.508], [2.858, 6.336, 17.811], [6.676, 9.545, 20.824], [10.39, 9.349, 19.407], [5.423, 7.682, 23.011], [4.305, 5.931, 23.316], [2.899, 7.671, 22.83], [8.181, 2.439, 24.774], [7.941, 7.769, 20.725], [8.686, 8.952, 16.246], [4.072, 5.886, 21.301], [1.642, 7.681, 24.415], [1.64, 4.18, 24.422], [8.15, 4.185, 22.817], [2.166, 5.852, 19.697], [7.378, 7.43, 17.511], [8.149, 0.689, 22.817], [6.89, 0.686, 24.399], [8.762, 5.922, 21.114], [2.956, 0.885, 20.684], [8.181, 9.436, 24.767], [3.065, 4.199, 20.62], [4.125, 2.461, 21.089], [7.772, 0.757, 20.734], [2.897, 4.173, 22.838], [0.491, 9.433, 24.843], [4.306, 9.432, 23.308], [7.118, 7.396, 15.382], [1.642, 0.681, 24.417], [0.825, 6.333, 17.595], [0.178, 7.686, 23.021], [8.032, 3.984, 20.658], [5.742, 9.435, 24.829], [8.182, 5.939, 24.769], [0.186, 1.605, 17.406], [8.152, 7.683, 22.814], [9.256, 9.377, 21.202], [8.181, 2.802, 18.741], [5.42, 0.685, 23.014], [0.072, 2.322, 19.389], [5.353, 9.31, 19.213], [3.747, 7.88, 18.84], [5.542, 0.852, 16.222], [2.281, 2.282, 15.993], [7.968, 8.55, 14.873], [10.481, 0.366, 14.834], [8.816, 8.478, 13.696], [6.985, 1.9, 17.669], [2.055, 3.016, 18.277], [5.829, 5.96, 17.337], [3.203, 8.834, 15.271], [8.929, 5.703, 17.205], [2.725, 8.86, 13.799], [2.954, 7.553, 16.013], [4.205, 4.784, 18.793], [9.78, 0.198, 16.369], [5.566, 10.403, 15.076], [2.849, 4.707, 16.531], [4.78, 9.033, 15.21], [0.637, 9.645, 17.476], [1.94, 3.518, 16.792], [1.63, 2.733, 20.727], [10.28, 5.204, 17.628], [5.835, 3.459, 17.442], [0.443, 4.113, 16.578], [2.726, 10.088, 15.947], [5.66, 4.77, 18.266], [8.167, 1.314, 16.381], [6.96, 9.891, 14.644]]}, "structure_after_r2SCAN": {"cell_angstrom": [10.5, 10.5, 30.0], "elements": "O O O O O Si Si O Si Si Si O Si Si O O O Si O Si Si O O Si Si Si O O O O O Si O O O O O O O O Si O O O Si O O O O O O O O Si O O O Si Si O Si Si Si O Si O Si O O O O O Hf O O O Hf O Hf O O O O O O O Hf O O O Hf Hf O O O O Hf O O O O O O Hf Hf O Hf O Hf O O Hf O O Hf Hf O O Hf O Hf O Hf O Hf O Hf O O Hf O Hf O O Hf O O O O O O O Hf Hf O O O P O O Nb O O P O O O O Nb P O O O P O P O O O P O O", "tags": "1010110000001111001011010011000100110011101000010101110010110100101101102112222212121122122122212121111111122221112221122112111222121212212112111111111111111111111111111111", "positions_angstrom": [[10.05, 7.417, 10.643], [6.463, 9.793, 5.154], [8.422, 6.018, 12.117], [7.145, 3.904, 5.535], [5.846, 5.334, 12.334], [9.383, 0.771, 8.946], [5.062, 9.721, 5.992], [4.737, 3.018, 6.078], [2.286, 0.317, 6.072], [1.471, 7.931, 7.341], [6.609, 5.971, 8.427], [3.157, 4.156, 7.808], [2.241, 5.516, 11.699], [9.779, 5.92, 11.229], [1.308, 8.157, 8.923], [3.294, 4.462, 12.391], [5.326, 6.929, 8.053], [5.747, 4.28, 6.27], [2.753, 6.959, 12.174], [3.699, 2.698, 7.268], [0.426, 8.698, 10.156], [4.858, 3.698, 10.455], [3.79, 0.089, 5.436], [4.864, 4.108, 12.033], [8.681, 3.822, 6.103], [6.807, 9.943, 8.421], [10.022, 9.986, 9.727], [4.186, 9.037, 11.514], [4.597, 8.189, 5.882], [6.177, 4.528, 7.821], [0.676, 4.201, 8.447], [3.996, 2.403, 9.973], [8.748, 3.639, 7.723], [8.982, 10.395, 5.215], [0.636, 5.39, 12.006], [6.813, 6.026, 10.011], [1.889, 9.407, 6.784], [8.011, 6.479, 7.707], [9.762, 2.196, 9.64], [7.742, 0.675, 8.946], [2.141, 4.208, 9.063], [4.516, 2.015, 8.487], [5.478, 2.758, 12.744], [9.978, 0.842, 7.431], [9.97, 1.032, 5.815], [5.452, 10.163, 7.531], [8.366, 7.775, 5.392], [2.426, 2.824, 9.883], [2.732, 6.909, 7.089], [1.5, 9.137, 11.303], [0.962, 0.732, 5.208], [4.582, 0.612, 13.754], [4.096, 1.27, 11.12], [2.764, 8.556, 12.112], [9.45, 2.54, 5.456], [2.49, 1.681, 6.945], [6.464, 7.84, 11.926], [7.912, 9.303, 5.733], [5.804, 9.143, 11.253], [6.285, 9.132, 9.712], [9.066, 6.73, 6.447], [6.912, 6.317, 11.605], [4.341, 6.862, 6.743], [4.889, 5.607, 5.838], [5.16, 1.215, 12.344], [9.337, 5.275, 5.765], [9.738, 3.693, 9.0], [6.246, 0.103, 11.87], [0.046, 7.358, 6.777], [2.388, 5.44, 10.073], [9.379, 4.805, 10.109], [7.828, 9.237, 7.367], [9.182, 9.729, 23.142], [9.904, 4.681, 18.801], [0.939, 0.86, 19.389], [-0.206, 0.979, 22.863], [6.513, 7.979, 24.233], [5.362, 2.729, 24.672], [3.922, 2.727, 23.153], [2.554, 9.721, 24.615], [8.892, 0.847, 19.115], [0.11, 6.23, 24.678], [9.072, 2.772, 20.94], [5.362, 6.232, 24.672], [6.25, 5.068, 19.281], [3.359, 0.643, 18.637], [6.514, 4.48, 24.238], [2.552, 6.224, 24.626], [0.906, 8.71, 20.272], [-0.205, 4.477, 22.866], [9.179, 2.729, 23.145], [2.608, 7.86, 20.552], [2.516, 0.978, 22.667], [5.042, 4.477, 22.856], [2.553, 2.72, 24.631], [6.112, 7.716, 19.311], [9.18, 6.229, 23.141], [3.579, 9.759, 20.925], [0.11, 2.726, 24.682], [8.597, 8.295, 18.756], [6.507, 2.75, 20.951], [5.974, 9.27, 17.353], [6.085, 1.019, 18.824], [1.792, 0.986, 17.339], [2.524, 6.604, 17.674], [6.345, 9.821, 20.65], [10.059, 9.637, 19.236], [5.043, 7.975, 22.847], [3.925, 6.225, 23.152], [2.52, 7.965, 22.667], [7.801, 2.733, 24.61], [7.616, 8.049, 20.562], [8.449, 9.194, 16.116], [3.708, 6.171, 21.14], [1.262, 7.974, 24.252], [1.26, 4.474, 24.258], [7.77, 4.479, 22.653], [1.814, 6.154, 19.546], [7.093, 7.669, 17.374], [7.77, 0.983, 22.653], [6.51, 0.98, 24.236], [8.413, 6.201, 20.956], [2.61, 1.174, 20.516], [7.801, 9.73, 24.603], [2.684, 4.489, 20.466], [3.76, 2.76, 20.911], [7.435, 1.045, 20.565], [2.517, 4.467, 22.674], [0.111, 9.727, 24.679], [3.927, 9.726, 23.144], [6.907, 7.594, 15.239], [1.262, 0.975, 24.254], [0.484, 6.613, 17.438], [-0.202, 7.98, 22.858], [7.659, 4.264, 20.506], [5.362, 9.729, 24.666], [7.802, 6.233, 24.605], [-0.139, 1.894, 17.25], [7.772, 7.977, 22.65], [8.924, 9.674, 21.035], [7.852, 3.102, 18.571], [5.04, 0.979, 22.851], [-0.28, 2.599, 19.221], [5.044, 9.586, 19.044], [3.435, 8.161, 18.684], [5.256, 1.058, 16.098], [1.934, 2.567, 15.829], [7.752, 8.757, 14.754], [10.206, 0.695, 14.694], [8.603, 8.723, 13.579], [6.661, 2.189, 17.504], [1.734, 3.307, 18.122], [5.512, 6.222, 17.162], [2.934, 9.061, 15.177], [8.594, 5.956, 17.059], [2.553, 9.033, 13.685], [2.592, 7.804, 15.912], [3.857, 5.082, 18.623], [9.456, 0.5, 16.197], [5.308, 10.543, 15.013], [2.5, 4.994, 16.368], [4.518, 9.184, 15.21], [0.327, 9.948, 17.312], [1.605, 3.8, 16.636], [1.266, 3.017, 20.571], [9.954, 5.476, 17.476], [5.463, 3.717, 17.29], [0.103, 4.384, 16.433], [2.456, 10.347, 15.789], [5.31, 5.042, 18.094], [7.843, 1.617, 16.206], [6.7, 10.062, 14.562]]}, "notes_on_the_results": {"note": "This is one small cell. Its step scatters from cell to cell by 0.6 to 1.2 V, depending on the layer, so only the mean of many is a prediction. A state's shares are as the DFT code divides it among the atoms, and another division would give other shares. In 30 of the 114 cells in the mean, cutting 3 bonds or fewer would part the two films. The other 84 have a mean shift of −0.62 ± 0.10 V."}, "run_times": ["melt and quench of 2 cells with the learned potential PET-MAD, 64 runs (172 atoms): 2,128 to 6,033 s each on 4 vCPUs (AMD EPYC, Intel Xeon).", "r²SCAN relaxation, 127 runs (172 atoms): 105 to 955 s each on 16 vCPUs (AMD EPYC, Intel Xeon).", "HSE06 single point, 3 runs (172 atoms): 422 to 523 s each on 16 vCPUs (AMD EPYC, Intel Xeon)."]}